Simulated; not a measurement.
{"formula": "BaCaF2", "space_group": "R-3m", "property": "phonon spectrum", "method": {"name": "harmonic phonons by finite displacements in r²SCAN", "program": "The DFT code for the forces and phonopy 4.13 for the interpolation, with our own scripts for the force constants and sums", "known_error": "In our tests on crystals that r²SCAN makes metals without moments, the entropy at 298 K was typically 2% from the measured one and at worst 13% too low (13 crystals), the highest optical frequency at Γ, without any longitudinal shift, typically 4% and at worst 14% (14), and the zone's boundary wasn't tested."}, "notes": ["The force constants are from frozen waves at 8 distinct wavevectors, on a superlattice that is at least 16 Å across.", "The electrons are smeared by 0.15 eV, which weakens any anomaly that comes from the Fermi surface.", "The sums over the modes are given whether or not the crystal survives to each temperature, and leave out anharmonicity, thermal expansion and the electrons' part.", "The k-points can move a metal's low modes far: in our tests a denser mesh raised one by half in one metal, and made a large imaginary one real in another.", "An instability that the Fermi surface causes between the calculated wavevectors could be missed, as could a weak one to a uniform strain.", "The Debye temperature is that of a Debye spectrum with the same mean frequency, and can lie far from the usual one, which rests on the sound waves.", "The dispersion's lines are in the reciprocal axes of the conventional cell, and run from Γ up to the wave that doubles the primitive cell. A point with * is interpolated, which is least sure for the lowest branches, and can make a real mode imaginary.", "Wavevectors q are in the reciprocal axes of the conventional cell."], "caution": "Some of these results are doubtful; see the notes after them.", "structure": {"cell": {"a": 4.392, "c": 18.904}, "sites": [["Ba", "3a", 0, 0, 0], ["Ca", "3b", 0, 0, 0.5], ["F", "6c", 0, 0, 0.3811]], "relaxed_in": "r²SCAN", "starting_structure": "a calculated one from the Alexandria database"}, "values": {"has_imaginary_modes": false, "highest_frequency_cm-1": 344, "optical_frequencies_at_gamma_cm-1": [109, 109, 143, 196, 196, 221, 221, 308, 311], "frequencies_at_zone_boundary_cm-1": {"q = (0, 1/2, 1)": [46, 60, 109, 123, 124, 167, 189, 191, 212, 217, 279, 322], "q = (0, 0, 3/2)": [47, 47, 81, 98, 98, 144, 192, 192, 225, 225, 260, 344], "q = (1/2, 0, 1/2)": [73, 77, 112, 119, 135, 145, 174, 196, 209, 239, 280, 321]}, "dispersion_cm-1": {"(ζ, 0, 0)": {"ζ = 0": [0, 0, 0, 109, 109, 143, 196, 196, 221, 221, 308, 311], "ζ = 3/8*": [61, 65, 113, 116, 123, 153, 183, 196, 211, 228, 291, 316], "ζ = 3/4": [60, 63, 91, 105, 118, 143, 194, 196, 218, 219, 274, 334], "ζ = 9/8*": [37, 53, 71, 105, 107, 144, 192, 199, 219, 222, 270, 339], "ζ = 3/2": [46, 60, 109, 123, 124, 167, 189, 191, 212, 217, 279, 322]}, "(ζ, ζ, 0)": {"ζ = 0": [0, 0, 0, 109, 109, 143, 196, 196, 221, 221, 308, 311], "ζ = 1/6*": [44, 65, 96, 113, 123, 148, 192, 202, 204, 224, 299, 314], "ζ = 1/4": [58, 82, 116, 117, 122, 155, 181, 197, 198, 241, 286, 316], "ζ = 1/3*": [59, 96, 105, 120, 123, 159, 179, 193, 197, 247, 276, 318], "ζ = 1/2": [46, 60, 109, 123, 124, 167, 189, 191, 212, 217, 279, 322]}, "(0, 0, ζ)": {"ζ = 0": [0, 0, 0, 109, 109, 143, 196, 196, 221, 221, 308, 311], "ζ = 3/8*": [16, 16, 29, 108, 108, 144, 196, 196, 221, 221, 293, 325], "ζ = 3/4*": [31, 31, 55, 105, 105, 145, 194, 194, 223, 223, 276, 336], "ζ = 9/8*": [42, 42, 73, 100, 100, 145, 193, 193, 224, 224, 265, 342], "ζ = 3/2": [47, 47, 81, 98, 98, 144, 192, 192, 225, 225, 260, 344]}}, "density_of_states": {"bin_width_cm-1": 20, "percent_of_modes": [0, 1, 8, 7, 4, 14, 7, 7, 3, 15, 9, 6, 1, 5, 3, 3, 5, 0]}, "mean_frequency_cm-1": 169, "mean_frequency_by_element_cm-1": {"Ba": 91, "Ca": 152, "F": 217}, "debye_temperature_of_the_mean_frequency_K": 325, "widest_gap_cm-1": 12, "branch_groups": [{"branches": 5, "range_cm-1": [0, 135], "kinetic_energy_percent": {"Ba": 53, "Ca": 41}}, {"branches": 1, "range_cm-1": [142, 167], "kinetic_energy_percent": {"F": 45, "Ca": 34, "Ba": 21}}, {"branches": 4, "range_cm-1": [174, 248], "kinetic_energy_percent": {"F": 93}}, {"branches": 2, "range_cm-1": [260, 344], "kinetic_energy_percent": {"F": 75, "Ca": 25}}], "zero_point_energy_meV_per_atom": 31.5, "vibrational_free_energy_meV_per_atom": {"50 K": 31, "100 K": 27, "200 K": 7, "298 K": -23, "600 K": -160, "1000 K": -399}, "vibrational_entropy_J_per_K_mol_atoms": {"50 K": 4.0, "100 K": 12.0, "200 K": 25.2, "298 K": 34.2, "600 K": 51.0, "1000 K": 63.6}, "isochoric_heat_capacity_J_per_K_mol_atoms": {"50 K": 7.5, "100 K": 15.6, "200 K": 21.7, "298 K": 23.4, "600 K": 24.5, "1000 K": 24.8}, "isochoric_specific_heat_at_298_K_J_per_g_K": 0.434, "mean_on_site_force_constant_N_per_m": {"Ba": 82, "Ca": 70, "F": 57}, "rms_displacement_along_one_axis_at_298_K_Å": {"Ba": 0.109, "Ca": 0.128, "F": 0.122}, "rms_displacement_along_one_axis_at_0_K_Å": {"Ba": 0.041, "Ca": 0.059, "F": 0.068}, "rms_displacement_by_axis_at_298_K_Å": {"Ba": {"c": 0.123, "perpendicular to c": 0.101}, "Ca": {"c": 0.099, "perpendicular to c": 0.14}, "F": {"c": 0.111, "perpendicular to c": 0.127}}}, "ground_state": {"method": "r²SCAN", "program": "dft", "energy_above_hull_meV_per_atom": 65, "magnetic_order": "none"}, "notes_on_the_results": {"notes": ["The zone's boundary is listed only where a wave doubles the cell. The softest mode there has 77% of its kinetic energy on Ba and 18% on Ca, and moves the atoms mostly along c. Ba moves furthest.", "It's calculated as a metal, without LO–TO splitting, so if the real crystal has a gap, the top of each band of modes may be too low.", "The remaining notes are on the crystal's structure and ground state.", "The ground state's bands, in r²SCAN, touch or overlap only slightly, and that functional can close a real gap."]}, "run_times": {"this_property": ["r²SCAN single point (4 atoms, 1,600 k-points): 8 s on 4 vCPUs (AMD EPYC).", "r²SCAN single point, 33 runs: from 15 s (4 atoms, 1,600 k-points) to 2.1 min (16 atoms, 400 k-points) on 16 vCPUs, summing to 34 min.", "phonopy, phonon spectrum and thermal properties from given force constants (4 atoms): 2 s on 4 vCPUs (Intel Xeon).", "phonopy, phonon density of states from given force constants (4 atoms): 2 s on 4 vCPUs (Intel Xeon).", "phonopy, phonon dispersion from given force constants (4 atoms): 2 s on 4 vCPUs (Intel Xeon).", "Together these used 9.1 vCPU-hours."]}}